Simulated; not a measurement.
{"formula": "Cu2InGaSe4", "space_group": "I-4", "property": "band gap", "method": {"name": "HSE06, without phonons or spin–orbit coupling, but for the values that name the coupling", "program": "dft", "known_error": "In our tests on 80 compounds of Cu or Ag, HSE06 missed the measured gap by 0.35 eV on average, and was usually too narrow."}, "notes": ["The change that spin–orbit coupling makes to the gap is from HSE06 made self-consistent with it."], "structure": {"cell": {"a": 5.702, "c": 11.4}, "sites": [["Cu", "2a", 0, 0, 0], ["Cu", "2c", 0, 0.5, 0.25], ["In", "2b", 0, 0, 0.5], ["Ga", "2d", 0, 0.5, 0.75], ["Se", "8g", 0.2337, 0.2356, 0.1309]], "relaxed_in": "r²SCAN", "starting_structure": "a calculated one from the Materials Project"}, "values": {"band_gap_eV": 1.08, "gap_type": "direct", "valence_top_at": "Γ", "conduction_bottom_at": "Γ", "least_direct_gap_eV": 1.08, "band_gap_with_spin_orbit_eV": 1.0, "least_direct_gap_with_spin_orbit_eV": 1.0}, "ground_state": {"method": "r²SCAN", "program": "dft", "energy_above_hull_meV_per_atom": 4, "band_gap_eV": 0.31, "magnetic_order": "none"}, "run_times": {"this_property": ["HSE06 single point (8 atoms, 75 k-points): 44 s on 16 vCPUs (AMD EPYC).", "r²SCAN+SOC single point with band energies (8 atoms, 75 k-points, with a search for the band edges): 2.5 min on 4 vCPUs (AMD EPYC 9R45).", "HSE06+SOC single point (8 atoms, 75 k-points): 3.8 min on 16 vCPUs (AMD EPYC).", "HSE06+SOC single point with band energies (8 atoms, 75 k-points, bands at 3 k-points): 3.4 min on 32 vCPUs (AMD EPYC).", "Together these used 3.1 vCPU-hours."]}}